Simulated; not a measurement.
{"formula": "HfTi4Sn", "space_group": "P6/mmm", "property": "orbital make-up of the electronic states", "method": {"name": "r²SCAN, with Löwdin's projections of the states", "program": "our DFT code", "known_error": "In our tests on 61 crystals, our DFT code and VASP agreed within 0.05 eV on a centre and 1 point on a share nine times in ten, but another choice of orbitals often changes a share by 10 to 60% of itself, and typically moves a centre by 0.1 eV, or by 0.3 for an early metal's d and 0.7 for a metal's p."}, "notes": ["Our DFT code projects the states on free atoms' orbitals, made orthogonal by Löwdin's method, and our own script averages over energy, so counts and shares are approximate.", "A shell's centre is the mean energy of the middle 80% of its filled states, over all its element's atoms, and its marks are the means around their 10% and 90% points. Its count includes its share of the bonds, so a formally empty shell has one too.", "Energies are from the Fermi level, and states are counted down to −17 eV. A shell may have gaps between its marks, so its centre is a mean and needn't be a level. Weight in a distant band can pull a mark far out, and the centre too.", "Densities of states are of both spins, and are converged to about 5%, except beside narrow peaks and in dips. Those at the Fermi level are averaged over about 0.1 eV, so beside a steep edge they take in its tail.", "The rest of the states lies in shells that aren't named, such as most elements' outer s, or in no orbital, as between the atoms. Most metals' empty p shells aren't projected on, so their neighbours' counts and shares take in part of that weight.", "These states are calculated without spin–orbit coupling, which would split Hf 5d and Sn 5p."], "caution": "The crystal's structure or ground state is in some doubt; see the notes after the results.", "structure": {"cell": {"a": 4.723, "c": 5.771}, "sites": [["Hf", "1a", 0, 0, 0], ["Ti", "4h", "1/3", "2/3", 0.2471], ["Sn", "1b", 0, 0, 0.5]], "relaxed_in": "r²SCAN", "starting_structure": "a calculated one from the Alexandria database"}, "values": {"filled_shells": {"Hf 5d": {"electrons_per_atom": 3.2, "centre_eV": -1.58, "lower_mark_eV": -3.6, "upper_mark_eV": -0.4}, "Ti 3d": {"electrons_per_atom": 3.0, "centre_eV": -1.13, "lower_mark_eV": -2.9, "upper_mark_eV": -0.3}, "Sn 5s": {"electrons_per_atom": 1.3, "centre_eV": -8.2, "lower_mark_eV": -8.9, "upper_mark_eV": -5.6}, "Sn 5p": {"electrons_per_atom": 3.2, "centre_eV": -3.14, "lower_mark_eV": -4.7, "upper_mark_eV": -1.3}}, "states_at_the_fermi_level_per_eV_per_atom": 0.34, "mean_states_per_eV_per_atom_in_ranges_from_the_fermi_level": {"−1.5 to 0 eV": 1.2, "−0.3 to 0 eV": 0.95, "0 to 0.3 eV": 0.34, "0 to 1.5 eV": 0.95}, "shares_at_the_fermi_level_percent": {"Ti 3d": 76, "Hf 5d": 14, "Sn 5p": 3, "the rest": 7}, "states_at_the_fermi_level_per_eV_per_atom_of_its_element": {"Hf 5d": 0.29, "Ti 3d": 0.39, "Sn 5s": 0.001, "Sn 5p": 0.055}}, "ground_state": {"method": "r²SCAN", "program": "our DFT code", "energy_above_hull_meV_per_atom": 55, "magnetic_order": "antiferromagnetic"}, "notes_on_the_results": {"notes": ["Within 1.5 eV of the Fermi level the density of states, per eV and atom and averaged over about 0.1 eV, is highest (1.94) at +1.35 eV. Within 1.5 eV of the Fermi level it is lowest (0.28) at +0.05 eV.", "The remaining notes are on the crystal's structure and ground state.", "Only some starts reach its moments, and DFT often gives such a metal moments that the real one lacks, so this one's may not be real."]}, "run_times": {"this_property": ["Our DFT code, r²SCAN single point with density of states (6 atoms, 486 k-points, 3,072-point k-mesh for the density of states, spin-polarised): 57 s on 16 vCPUs (Intel Xeon)."]}}